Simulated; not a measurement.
{"formula": "Mg2In2Se4S", "space_group": "P-3m1", "property": "spin–orbit splittings at the band edges", "method": {"name": "r²SCAN with spin–orbit coupling", "program": "dft", "known_error": "In our tests on 11 semiconductors with no atom heavier than tellurium, r²SCAN's split-off energies were typically 5% under the measured ones (in Carrier and Wei, arXiv:cond-mat/0403409), while its gaps are usually too narrow, and its spin splittings have had only one test against measurement (Sakano et al., arXiv:1205.3005)."}, "notes": ["The bands, and so the gap, were made self-consistent with spin–orbit coupling, with no atom moved.", "The crystal has an inversion, which with time reversal keeps every level twofold, so no band's spins are split.", "The remaining notes are on the crystal's structure and ground state.", "The gap in r²SCAN+rVV10 is typically 20 to 30% too narrow, by our tests."], "values": {"r²SCAN_gap_without_the_coupling_eV": 1.27, "r²SCAN_gap_with_the_coupling_eV": 1.15, "valence_top_at": "Γ", "conduction_bottom_at": "Γ", "valence_spin_splitting_meV": 0, "valence_spin_splitting_coefficient_α_eV_Å": 0, "conduction_spin_splitting_meV": 0, "conduction_spin_splitting_coefficient_α_eV_Å": 0}, "structure": {"cell": {"a": 3.977, "c": 16.321}, "sites": [["Mg", "2d", "1/3", "2/3", 0.0901], ["In", "2d", "1/3", "2/3", 0.6745], ["Se", "2d", "1/3", "2/3", 0.403], ["Se", "2d", "1/3", "2/3", 0.8271], ["S", "1a", 0, 0, 0]], "relaxed_in": "r²SCAN+rVV10", "starting_structure": "a calculated one, made by putting other elements into a structure from the Materials Project or the Crystallography Open Database and relaxing it with the learned potential PET-OMat"}, "ground_state": {"method": "r²SCAN+rVV10", "program": "dft", "energy_above_hull_meV_per_atom": 38, "magnetic_order": "none"}, "notes_on_the_results": {"notes": ["Without the coupling, neither edge is a threefold level that lies clear of the other bands, so no split-off energy is given."]}, "run_times": {"this_property": ["r²SCAN single point, 2 runs (9 atoms): 11 s (72 k-points) and 12 s (225 k-points) on 4 vCPUs (AMD EPYC).", "r²SCAN single point with band energies, 2 runs (9 atoms, 72 k-points): 10 s (bands at 3 k-points) and 14 s (bands at 55 k-points) on 4 vCPUs (AMD EPYC).", "r²SCAN+SOC single point with band energies (9 atoms, 72 k-points, with a search for the band edges over many further k-points): 12 s on 16 vCPUs (AMD EPYC).", "Together these used 6.3 vCPU-minutes."]}}